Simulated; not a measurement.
{"formula": "ZrSiO4", "space_group": "I4_1/amd", "property": "a dopant's or impurity's charge states, levels and formation energy", "of": {"defect": "P on Si's site"}, "series": ["Guests on Si's site in ZrSiO4 (I4_1/amd)", "P on Si's site in different crystals"], "results": {"r²SCAN": {"method": {"name": "r²SCAN supercell at one k-point, searched from several starting structures in PBEsol, with more supplied afterwards, corrected for its size, and set against HSE06's band edges, with the energies of the states that are stable or nearly so from a larger supercell of 252 atoms", "program": "VASP 6.6.1 for the supercells and the alignment of the band edges, and our DFT code for the host's permittivities, gap in HSE06 and competing phases, with our own scripts for the search, the relaxations and the size correction", "known_error": "As it's run here, 16 levels of single donors were 0.12 eV from measured ones on average, or 39% of their mean depth. It gave no value for 4 more, which may be the harder ones. The tests of the method as it's run here weren't blind: the calculation, and our rules for which values count, were refined after results on those cases had been seen, though nothing was fitted to them. With earlier builds and no larger supercell, a blind test missed our pass mark on 20 donors, whose depths were 0.15 eV from measured ones on average (75% of the mean depth). Formation energies were checked only for 8 interstitial 3d metals in Si, and were 0.43 eV (16%) from measured ones on average, and mostly too low.", "formation_energies": "They are VASP's, all raised by 0.09 eV, which is our DFT code's difference from it on single points at a charge of +1, each with its own elements. That is because VASP's PAW files here are lighter."}, "values": {"host_band_gap_in_HSE06_eV": 6.45, "stable_charges": [1, 0, -1], "further_charges_may_be_stable": true, "transition_levels": [{"charges": "+1/0", "rests_on": "the carrier's orbital in the distorted cell without it, which avoids self-interaction", "above_valence_band_eV": 5.47, "below_conduction_band_eV": 0.98, "kind": "electron localised at the defect"}, {"charges": "0/-1", "above_valence_band_eV": null, "below_conduction_band_eV": null}], "formation_energy_with_fermi_level_at_valence_band_top_eV": {"+1": -3.96, "0": 1.51, "-1": 7.31}, "formation_energy_with_fermi_level_in_mid_gap_eV": -0.73, "growth_for_these_energies": {"favours_the_defect": "most", "chemical_potentials_from_elements_at_0_K_eV": {"P": 0.0, "Si": -2.24}, "in_equilibrium_with": ["elemental P", "solid Zr₂O(PO₄)₂ from the Materials Project", "solid ZrO₂ from the Materials Project"]}, "unpaired_electrons": {"+1": 0, "0": 1, "-1": 0}, "capture_of_a_carrier": {"charge_before": 0, "captures": "hole", "zero_phonon_line_eV": 5.47, "relaxation_energy_eV": 0.76, "mean_phonon_energy_meV": 94, "huang_rhys_factor": 8.0, "classical_barrier_to_nonradiative_capture_eV": 7.3, "emission_peak_if_radiative_eV": 4.71, "emission_width_at_300_K_eV": 0.65}}, "bader_charges": {"method": "Bader's partition of r²SCAN's density in our DFT code, on VASP's structures and spins, in units of e. They are usually much smaller than formal charges.", "by_the_cell's_charge": {"+1": {"guest": 3.91, "atom_that_it_replaces": 3.32, "nearest_neighbours": [{"element": "O", "count": 4, "mean_charge": -1.53, "in_the_perfect_crystal": -1.52}]}, "−1": {"guest": 2.38, "atom_that_it_replaces": 3.32, "nearest_neighbours": [{"element": "O", "count": 3, "mean_charge": -1.5, "in_the_perfect_crystal": -1.52}]}, "−3": {"guest": 1.09, "atom_that_it_replaces": 3.32, "nearest_neighbours": [{"element": "O", "count": 2, "mean_charge": -1.47, "in_the_perfect_crystal": -1.52}]}}}, "second_code": {"method": "Our DFT code repeated the stable states in r²SCAN as single points on VASP's structures and spins, with its own PAW files and its own energies of the elements. It then searched each for a lower electronic state, with the spin free and the atoms held. The structures, the band edges, any change in a larger supercell and any hydrogen-like estimate are taken from the first calculation, so those aren't checked. For a localised carrier only the closed shell at its structure was repeated, since its energy is taken from that.", "levels_above_valence_band": {"(+1/0)": {"VASP_eV": 5.47, "dft_eV": 5.47, "difference_as_percent_of_the_gap": 0.1}}, "formation_energy_from_the_elements_in_mid_gap": {"VASP_eV": 1.42, "dft_eV": 1.51, "difference_as_percent": 6.5}, "search_by_charge": {"+1": "It found no state more than 0.05 eV lower.", "−1": "It found no state more than 0.05 eV lower.", "−3": "It found no state more than 0.05 eV lower."}}}, "HSE06": {"method": {"name": "HSE06 supercell at one k-point, with the atoms relaxed from where r²SCAN left them after a search in PBEsol, and from the structures that were supplied afterwards, and corrected for its size, with r²SCAN's changes of energy in a larger supercell of 252 atoms", "program": "Our DFT code, after the semilocal runs in VASP 6.6.1, with our own scripts for the search, the relaxations and the size correction", "known_error": "As it's run here, 19 levels of single donors were 0.10 eV from measured ones on average, or 32% of their mean depth. It gave no value for 1 more, which may be the harder ones. The tests of the method as it's run here weren't blind: the calculation, and our rules for which values count, were refined after results on those cases had been seen, though nothing was fitted to them. With an earlier build of VASP, no larger supercell and the atoms held, a blind test missed our pass mark on 20 donors, whose depths were 0.13 eV from measured ones on average (59% of the mean depth)."}, "values": {"host_band_gap_eV": 6.46, "stable_charges": null, "transition_levels": [{"charges": "+1/-1", "above_valence_band_eV": 5.64, "below_conduction_band_eV": 0.82}, {"charges": "-1/-3", "above_valence_band_eV": null, "below_conduction_band_eV": null}]}}, "DD-RSH-CAM": {"method": {"name": "DD-RSH-CAM supercell at one k-point, with the atoms relaxed from where r²SCAN left them after a search in PBEsol, and from the structures that were supplied afterwards, and corrected for its size, with r²SCAN's changes of energy in a larger supercell of 252 atoms", "program": "Our DFT code, after the semilocal runs in VASP 6.6.1, with our own scripts for the search, the relaxations and the size correction", "known_error": "As it's run here, 20 levels of single donors were 0.15 eV from measured ones on average, or 50% of their mean depth, and mostly too deep. The tests of the method as it's run here weren't blind: the calculation, and our rules for which values count, were refined after results on those cases had been seen, though nothing was fitted to them. With an earlier build of VASP, no larger supercell and the atoms held, a blind test missed our pass mark on 17 donors, whose depths were 0.19 eV from measured ones on average (79% of the mean depth)."}, "values": {"host_band_gap_eV": 8.0, "stable_charges": null, "transition_levels": [{"charges": "+1/-1", "above_valence_band_eV": 6.76, "below_conduction_band_eV": 1.24}, {"charges": "-1/-2", "above_valence_band_eV": 7.25, "below_conduction_band_eV": 0.75}, {"charges": "-2/-3", "above_valence_band_eV": null, "below_conduction_band_eV": null}]}}}, "formation_energy_from_the_elements_in_mid_gap": {"about": "The guest comes from its element at 0 K, and any atom that it replaces returns to its own, so no compound limits their chemical potentials. The Fermi level is in the middle of HSE06's gap, and each method has its own lowest charge there. The elements have r²SCAN's structures and magnetic orders in each method, but for weak moments and moves worth under 0.05 eV, and any change that r²SCAN found in a larger supercell is added in each. Unless it's noted otherwise, the r²SCAN and rev-vdW-DF2 values are VASP's, shifted by our DFT code's difference from it on single points in r²SCAN. The HSE06 value comes from the same code and supercells as its levels, with no dispersion forces. The rev-vdW-DF2 value comes from single points in VASP on r²SCAN's structures and spins, at each charge within 0.5 eV of the lowest in r²SCAN. HSE06's and rev-vdW-DF2's formation energies haven't been checked against measurements.", "r²SCAN": {"program": "VASP, shifted towards our DFT code", "charge": 1, "energy_eV": 1.51}, "HSE06": {"program": "our DFT code", "charge": 1, "energy_eV": 1.33, "by_charge_with_fermi_level_at_valence_band_top_eV": {"+1": -1.9, "−1": 9.38}}, "rev-vdW-DF2": {"program": "VASP, shifted towards our DFT code", "charge": 1, "energy_eV": 1.64}, "agreement": {"on_the_sign": "they agree", "spread_eV": 0.31, "spread_as_percent_of_the_mean_size": 21}}, "explaining_quantities": {"about": "These are for the first supercell, and the charges that came out stable, except those whose energy is only an estimate. Each functional relaxes from the last one's structure, and stops once it's predicted to gain under 8 meV more (16 in r²SCAN, after its first step), so distances may be a few hundredths of an Å off its own minimum, or still the last one's. One k-point can split bonds that should be equal, by as much as 6% for a soft centre in a narrow gap, and so a splitting of that size doesn't show a real distortion. A guest's move off its site may be false too. Orbitals are Kohn–Sham ones at the supercell's one k-point, which misses the band edges, and count from that functional's own valence-band top with no correction for the cell's charge, so they aren't transition levels. The nearest atoms needn't all be bonded.", "host_band_edges_on_r²SCAN's_structure_with_the_mean_potentials_aligned": {"r²SCAN": {"valence_band_top_eV": 0.0, "conduction_band_bottom_eV": 5.23}, "HSE06": {"valence_band_top_eV": -0.82, "conduction_band_bottom_eV": 5.63}}, "host_static_permittivity_in_r²SCAN_principal_values": [11.9, 12.6, 12.6], "r²SCAN": {"moments_and_shares": "within VASP's atomic spheres", "nearest_atoms_of_the_replaced_atom_Å": {"O": [1.62, 1.62, 1.62, 1.62]}, "by_charge": {"+1": {"no_atom_moved_in_this_functional": true, "nearest_atoms_Å": {"O": [1.54, 1.54, 1.54, 1.54]}, "guest_off_its_site_Å": 0.0, "largest_move_of_a_host_atom_Å": 0.09, "the_cell's_moment_μB": 0, "highest_filled_orbital": {"eV": -0.05, "percent_on_the_guest": 0}, "lowest_empty_orbital": {"eV": 5.16, "percent_on_the_guest": 0}}, "0": {"nearest_atoms_Å": {"O": [1.51, 1.53, 1.54, 1.54]}, "guest_off_its_site_Å": 0.03, "largest_move_of_a_host_atom_Å": 0.14, "percent_of_the_trapped_carrier_on_the_guest": 0}, "-1": {"nearest_atoms_Å": {"O": [1.56, 1.59, 1.58], "Si": [2.33]}, "guest_off_its_site_Å": 1.09, "largest_move_of_a_host_atom_Å": 0.22, "the_cell's_moment_μB": 0, "highest_filled_orbital": {"percent_on_the_guest": 26}, "lowest_empty_orbital": {"eV": 5.2, "percent_on_the_guest": 0}}, "-3": {"is_settled": false, "nearest_atoms_Å": {"O": [1.6, 1.61, 2.42], "Si": [2.28]}, "guest_off_its_site_Å": 1.87, "largest_move_of_a_host_atom_Å": 0.62, "the_cell's_moment_μB": 0, "highest_filled_orbital": {"eV": 2.93, "percent_on_the_guest": 30}, "lowest_empty_orbital": {"eV": 5.25, "percent_on_the_guest": 0}}}}, "HSE06": {"moments_and_shares": "Hirshfeld's and Voronoi's, in our DFT code", "nearest_atoms_of_the_replaced_atom_Å": {"O": [1.62, 1.62, 1.62, 1.62]}, "by_charge": {"+1": {"is_settled": false, "nearest_atoms_Å": {"O": [1.54, 1.54, 1.53, 1.54]}, "guest_off_its_site_Å": 0.0, "largest_move_of_a_host_atom_Å": 0.1, "the_cell's_moment_μB": 0, "highest_filled_orbital": {"eV": -0.04, "percent_on_the_guest": 0}, "lowest_empty_orbital": {"eV": 6.4, "percent_on_the_guest": 1}}, "-1": {"is_settled": false, "nearest_atoms_Å": {"O": [1.56, 1.58, 1.58], "Si": [2.31]}, "guest_off_its_site_Å": 1.11, "largest_move_of_a_host_atom_Å": 0.22, "the_cell's_moment_μB": 0, "highest_filled_orbital": {"eV": 2.05, "percent_on_the_guest": 30}, "lowest_empty_orbital": {"eV": 6.42, "percent_on_the_guest": 0}}, "-3": {"is_settled": false, "nearest_atoms_Å": {"O": [1.6, 1.61, 2.39], "Si": [2.27]}, "guest_off_its_site_Å": 1.89, "largest_move_of_a_host_atom_Å": 0.62, "the_cell's_moment_μB": 0, "highest_filled_orbital": {"eV": 3.25, "percent_on_the_guest": 36}, "lowest_empty_orbital": {"eV": 6.47, "percent_on_the_guest": 1}}}}, "DD-RSH-CAM": {"moments_and_shares": "Hirshfeld's and Voronoi's, in our DFT code", "nearest_atoms_of_the_replaced_atom_Å": {"O": [1.62, 1.62, 1.62, 1.62]}, "by_charge": {"+1": {"is_settled": false, "nearest_atoms_Å": {"O": [1.52, 1.52, 1.52, 1.52]}, "guest_off_its_site_Å": 0.0, "largest_move_of_a_host_atom_Å": 0.1, "the_cell's_moment_μB": 0, "highest_filled_orbital": {"eV": -0.04, "percent_on_the_guest": 0}, "lowest_empty_orbital": {"eV": 7.93, "percent_on_the_guest": 1}}, "-1": {"is_settled": false, "nearest_atoms_Å": {"O": [1.55, 1.57, 1.57], "Si": [2.3]}, "guest_off_its_site_Å": 1.12, "largest_move_of_a_host_atom_Å": 0.23, "the_cell's_moment_μB": 0, "highest_filled_orbital": {"eV": 2.39, "percent_on_the_guest": 32}, "lowest_empty_orbital": {"eV": 7.93, "percent_on_the_guest": 0}}, "-2": {"is_settled": false, "nearest_atoms_Å": {"O": [1.55, 1.55, 1.57], "Si": [2.29]}, "guest_off_its_site_Å": 1.13, "largest_move_of_a_host_atom_Å": 0.24, "the_cell's_moment_μB": 1, "moment_on_the_guest_μB": 0.01, "highest_filled_orbital": {"eV": 5.75, "percent_on_the_guest": 0}, "lowest_empty_orbital": {"eV": 8.0, "percent_on_the_guest": 0}}, "-3": {"is_settled": false, "nearest_atoms_Å": {"O": [1.58, 1.6, 2.38], "Si": [2.27]}, "guest_off_its_site_Å": 1.89, "largest_move_of_a_host_atom_Å": 0.61, "the_cell's_moment_μB": 0, "highest_filled_orbital": {"eV": 3.76, "percent_on_the_guest": 38}, "lowest_empty_orbital": {"eV": 8.0, "percent_on_the_guest": 0}}}}}, "structure": {"host": {"relaxed_in": "r²SCAN", "relaxed_by": "our DFT code", "origin_choice": 2, "cell": {"a": 6.623, "c": 5.988}, "sites": [["Zr", "4a", 0, 0.75, 0.125], ["Si", "4b", 0, 0.25, 0.375], ["O", "16h", 0, 0.066, 0.1958]], "starting_structure": "a measured one from the Crystallography Open Database"}, "defect_in_r²SCAN": {"supercell_vectors_Å": [[6.623, -6.623, 5.988], [6.623, 6.623, 5.988], [-6.623, -6.623, 5.988]], "the_16_nearest_atoms_from_the_guest_by_charge_Å": {"+1": [["O", 0.0, 1.18, -0.98], ["O", 0.0, -1.18, -0.99], ["O", -1.18, 0.0, 0.99], ["O", 1.18, -0.01, 0.99], ["Zr", 0.0, 0.0, 3.03], ["Zr", 0.0, 0.0, -3.03], ["O", 0.0, 2.07, 2.55], ["O", -2.07, 0.0, -2.56], ["O", 2.07, 0.0, -2.56], ["O", 0.0, -2.07, 2.56], ["O", 1.22, -3.31, 0.42], ["O", 3.31, 1.22, -0.42], ["O", -1.22, -3.31, 0.42], ["O", -3.32, 1.22, -0.42], ["O", -3.32, -1.22, -0.42], ["O", -1.22, 3.32, 0.42]], "0": [["O", 0.0, 1.15, -0.99], ["O", 0.0, -1.19, -0.97], ["O", -1.17, 0.01, 0.99], ["O", 1.17, 0.01, 0.99], ["Zr", 0.0, 0.03, 3.02], ["Zr", 0.0, 0.04, -3.02], ["O", 0.0, -2.04, 2.55], ["O", -2.07, 0.03, -2.56], ["O", 2.07, 0.03, -2.56], ["O", 0.0, 2.1, 2.56], ["O", 1.22, -3.28, 0.42], ["O", -1.22, -3.28, 0.42], ["O", 3.31, -1.19, -0.43], ["O", -3.31, -1.19, -0.43], ["O", 3.32, 1.24, -0.42], ["O", -3.32, 1.24, -0.42]], "-1": [["O", 0.23, 0.0, 1.54], ["O", -0.87, -1.18, -0.6], ["O", -0.87, 1.18, -0.6], ["Si", 2.12, 0.0, -0.98], ["O", 1.09, 0.0, -2.31], ["O", 2.46, 1.25, 0.07], ["O", 2.45, -1.25, 0.07], ["O", -2.28, 0.0, 1.71], ["Zr", -1.04, 0.0, -2.66], ["Zr", 2.41, 0.0, 2.0], ["O", 0.24, -3.3, 0.89], ["O", 0.24, 3.31, 0.89], ["Zr", -1.11, 0.0, 3.34], ["Zr", -0.98, 3.31, -1.02], ["Zr", -0.98, -3.31, -1.02], ["O", -3.09, 0.0, -2.11]], "-3, not settled": [["O", -1.4, -0.28, -0.72], ["O", -0.11, 0.85, 1.36], ["Si", 1.7, 1.02, -1.12], ["O", 2.42, -0.09, -0.04], ["Zr", 1.71, -2.1, 0.32], ["O", 0.64, 1.15, -2.43], ["O", -0.37, -2.65, 0.75], ["O", 0.57, -2.23, -1.64], ["O", -1.46, 2.29, -0.96], ["Zr", 1.97, 1.11, 1.86], ["O", 1.87, 2.33, -0.11], ["Zr", -1.53, -2.35, -1.2], ["O", 1.8, -1.01, 2.27], ["Zr", -1.5, 1.13, -2.63], ["O", -2.73, 1.02, 1.53], ["Si", -1.55, -2.38, 1.81]]}}}, "notes": {"on all the methods": ["Charges from +1 to −3 were calculated, in a supercell of 96 atoms whose images lie 11.1 Å apart. There, at one mean-value k-point, away from Γ, VASP relaxed 50 defect structures with PBEsol, and then, with r²SCAN, the best at each charge that the defect held. A relaxation stops, often at its first step in the second functional, once it is predicted to gain under 4 meV more in the first or 8 meV in the second (16 after its first step), and that gain is counted. One that runs out of steps may have up to 50 meV left. The size correction (after Kumagai and Oba) uses a static permittivity of 11.9 to 12.6 by axis. Of the structures in PBEsol, 28 began from random distortions, at charges of +1, −1 and −2, and four of these came to no usable end. Where PBEsol left other forms near the best there, the lowest few were relaxed in r²SCAN too. Last, five in PBEsol began from the best structure of a nearby charge. That stage found no clearly lower state that is counted. After all that, one more structure was supplied, since other runs of ours suggested a lower state or a further stable charge. At −3 there was one from a separate search of ours for the same defect, in r²SCAN and HSE06, whose moves of the atoms were copied from a wider supercell. That one was relaxed in r²SCAN in the first supercell and, if it was sound there, in the larger one, which decides. At −3 it gave the only state that the defect holds by itself in r²SCAN. No such find was supplied at other charges, whose changes in the larger supercell stay as they were.", "Only the nearest neighbours are listed, so longer bonds may be left out.", "Every value leaves out spin–orbit coupling, which in r²SCAN hardly changes the host's gap.", "The host was relaxed with its symmetry kept. On a coarser k-mesh that both codes took, VASP's gap with the supercell's PAW files differs from our DFT code's in HSE06 by +0.007 eV (+0.1%), and in DD-RSH-CAM by +0.024 eV (+0.3%).", "DD-RSH-CAM's share of exact exchange comes from the electronic permittivity in r²SCAN, and wasn't made self-consistent. Fitted to the screening in the random-phase approximation on r²SCAN's bands, its inverse range is 1.47 Å⁻¹.", "The search can still miss a lower structure. In 91 settled defects of a random sample, twelve further random starting structures at each charge that they held lowered the least energy at some Fermi level by over 0.1 eV in 11, in r²SCAN's first supercell. The median of those falls was 0.4 eV (17% of the gap), and the largest 1.9 eV. Counting unstable charges too, 27 of 424 states fell by over 0.1 eV. This record's values include no such further random structures.", "To scale any error here, 0.1 eV is 1.6% of this crystal's gap in HSE06. The tests and other runs of ours that the methods' notes cite mostly used earlier builds of the programs."], "on r²SCAN": ["Aligned by the mean electrostatic potential, HSE06's valence-band top lies 0.82 eV below r²SCAN's, and its conduction-band bottom 0.40 eV above r²SCAN's, whose gap is 5.23 eV with the supercell's settings. Unless it is said below, a deep level stays put while those edges move, so its depth changes by that edge's shift.", "With r²SCAN, VASP also relaxed the states that are stable or nearly so in a larger supercell, of 252 atoms whose images lie 14.5 Å apart, and corrected them likewise. That changed their energies by −0.01 eV at +1, +0.01 eV at 0 with the electron trapped, +0.04 eV at −1 and +0.09 eV at −3. The results include those changes, while the structures and the relaxation that follows a capture are the first cell's. Any other charge takes the change of the nearest one that was repeated without a trapped carrier. Counting from the valence-band top, the first cell alone gave (+1/0) at 5.45 eV; (0/−1) unsettled at 5.77 eV; (−1/−3) unsettled at 6.20 eV.", "At the level (+1/0) the electron is localised on a single Zr (one with 8 O neighbours). Its energy is taken from the orbital that it fills, in the distorted cell with that orbital empty, since r²SCAN would spread it out, and moves with the conduction-band bottom from r²SCAN to HSE06. The level (0/−1) isn't settled, since if the localised electron comes out too deep, it comes out too near the conduction band. The crossing (+1/−1) doesn't depend on that, and lies 5.64 eV above the valence-band top.", "At a charge of +1, it has 4 O at 1.54 Å, where Si had 4 O at 1.62 Å. At a charge of −1, it has 3 O at 1.56 to 1.59 Å, where Si had 4 O at 1.62 Å (of which 1 O is now 2.85 Å away), and lies 1.1 Å off the site. At a charge of −3, it has 2 O at 1.61 Å, where Si had 4 O at 1.62 Å (of which 2 O are now 2.88 to 3.30 Å away), and lies 1.9 Å off the site. At a charge of 0 the defect has the localised electron. 86% of its orbital is on one Zr. The Zr's 8 bonds to O, of 2.10 to 2.28 Å, lengthen by between 0.04 and 0.09 Å.", "At a charge of 0 the defect can capture a hole from the valence-band top, which frees 5.47 eV. The atoms then move, by 1.1 amu^½ Å in mass-weighted distance, and give 0.76 eV to phonons, so the emission peaks at 4.71 eV. Of that relaxation, 0.31 eV is the correction for the cell's size, mostly for the ions' polarisation beyond it. The motion and its forces are only those within the cell. By the forces that set off that motion, the phonons' mean energy is 94 meV, and so the Huang–Rhys factor is 8.0. That makes the band 0.63 eV wide at half its height in the cold, and 0.65 eV at 300 K. The two states' parabolas cross 7.3 eV up, which is the classical barrier to capture without light. Any error in HSE06's gap passes into these energies. Stiff modes rule the phonons' mean energy, so the Huang–Rhys factor is a lower bound. The hole is taken from its band's edge, though by this method it first traps itself in this crystal, by 0.32 eV, which would lower the zero-phonon line by as much. In our tests of an earlier version of this method in GaN, emission peaks were 0.15 to 0.9 eV too low, or 4 to 26% of its gap.", "These further numbers aren't settled. A state at a charge of −2 isn't counted, since this method can't put a further, loosely held electron on the same footing as the trapped first one. If it is counted, then by r²SCAN's own states, at +1, 0, −1, −2 and −3, without the trapped one, the metastable (−2/−3) lies 0.70 eV below the conduction-band bottom. A carrier in a wide orbital is counted from its band edge there, and moves with it from r²SCAN to HSE06. The energy of so spread an electron depends on the cell. At its one k-point, the perfect crystal's lowest empty level lies 0.03 eV above the conduction-band bottom.", "At a charge of −3, but for the move of the conduction-band bottom to HSE06's, electrons are bound hardly more deeply than in the perfect crystal, if at all, and may lie on the host. So that charge isn't counted. By this method an electron also traps itself in the perfect crystal, by 0.57 eV, so no more than the rest of its depth binds it to the defect. Whether a charge more negative than −1 is stable isn't known, since that turns on an energy that this method can't give.", "These numbers aren't settled, and are only for information. With the Fermi level at the valence-band top, the formation energy came out at 19.77 eV at a charge of −3. Counted from the valence-band top, the runs put the level (0/−1) at 5.80 eV and the level (−1/−3) at 6.23 eV.", "O₂ is taken as no richer than at 1000 K and 1 bar, and all else is at 0 K. With the Fermi level less than 3.96 eV above the valence-band top its energy is below zero, so it would form until it had pushed the Fermi level back.", "The charge 0 is stable by only 0.17 eV, which is within this method's error, so it may not be stable at all. HSE06 often makes so wide a gap too narrow, by a few tenths of an eV or, in the widest, by over 2 eV, so levels may lie further from one edge or both than is given, and one just inside the true gap may be missed. The edges' error also passes into the formation energies of charged states, and of those with a shallow or localised carrier.", "The chemical potentials rest on energies at 0 K in r²SCAN, by our DFT code, of the elements, the host and any competing phases, each relaxed within its symmetry and searched for lower magnetic states in small cells. Those phases were picked from lists of known and predicted crystals by earlier calculations and learned potentials' estimates, so one may have been missed. Unmeasured cells that seem to be only the host with a little of the guest weren't counted."], "on HSE06": ["Our DFT code then relaxed the perfect cell and six of the defect's structures in HSE06, on the same lattice. The perfect cell's atoms moved by up to 0.01 Å, which gained 0.01 eV, and the defect's structures were given the same moves beforehand. The valence-band top and the gap of 6.46 eV are HSE06's by our DFT code for the crystal's own cell, whose atoms were relaxed likewise, but on a k-mesh and with its symmetry kept. That widened the gap by 0.01 eV.", "The study in r²SCAN has these doubts. At a charge of −3, but for the move of the conduction-band bottom to HSE06's, electrons are bound hardly more deeply than in the perfect crystal, if at all, and may lie on the host. So that charge isn't counted. By this method an electron also traps itself in the perfect crystal, by 0.57 eV, so no more than the rest of its depth binds it to the defect. Whether a charge more negative than −1 is stable isn't known, since that turns on an energy that this method can't give. The hybrid started only from what was supplied, and from that study's structures, so a level beside a charge of −3 isn't settled here either.", "At each structure's end our DFT code searched for a lower electronic state, with the net spin free. The atoms were held in that search, so it can miss a state that is lower only once they have moved. For the states that count it found none more than 0.03 eV lower.", "Last, this hybrid relaxed the defect straight from each supplied structure. At −3 that gave the state that counts, whose gain on relaxing is from there.", "With r²SCAN, VASP also relaxed the states that are stable or nearly so in a larger supercell, of 252 atoms whose images lie 14.5 Å apart, and corrected them likewise. That changed their energies by −0.01 eV at +1, +0.01 eV at 0, +0.04 eV at −1 and +0.09 eV at −3. HSE06 wasn't run in that cell, and its energies at those charges are given the same changes. Any other charge takes the change of the nearest one that was repeated without a trapped carrier. Where its own electron is spread and not trapped, that state takes the change of the one without it.", "As the Fermi level rises through the gap, the defect's charge seems to go from +1 to −1, then −3. (+1/−1) lies 5.64 eV above the valence-band top and 0.82 eV below the conduction-band bottom. It takes more than one electron at once (negative U), and there the charge 0 lies 0.33 eV higher. (−1/−3) isn't settled, and came out 6.25 eV above the valence-band top and 0.21 eV below the conduction-band bottom. It takes more than one electron at once (negative U), and there the charge −2 lies 0.12 eV higher.", "Counting from the valence-band top, the study from r²SCAN's energies, in HSE06's gap of 6.45 eV on r²SCAN's structure, has (+1/0) at 5.47 eV; (0/−1) unsettled at 5.80 eV; (−1/−3) unsettled at 6.23 eV. That study's energy at a charge of 0 isn't plain r²SCAN's, whose self-interaction tends to spread a carrier. The trapped electron's energy is taken from its orbital, as calculated in the same structure without that carrier. Not all of that study's levels are settled.", "At a charge of +1, it has 4 O at 1.54 Å, where Si had 4 O at 1.62 Å. At a charge of −1, it has 3 O at 1.57 Å, where Si had 4 O at 1.62 Å (of which 1 O is now 2.89 Å away), and lies 1.1 Å off the site. At a charge of −3, it has 2 O at 1.61 Å, where Si had 4 O at 1.62 Å (of which 2 O are now 2.92 to 3.34 Å away), and lies 1.9 Å off the site.", "The defect's own relaxation in HSE06 gained 0.01 eV at +1, 0.01 eV at 0, 0.01 eV at −1, 0.20 eV at −2 and 0.53 eV at −3. With self-interaction taken out, the study in r²SCAN traps an electron 0.98 eV from the conduction-band bottom, at a charge of 0. Methods can differ by half an eV or more on such a carrier, even on one structure.", "The following capture's numbers are only for information, and aren't settled, since one of its two states isn't counted as stable. At a charge of −1 the defect can capture a hole from the valence-band top, which frees 5.31 eV. Of that relaxation, 0.32 eV is the correction for the cell's size, mostly for the ions' polarisation beyond it. The motion and its forces are only those within the cell. By the forces that set off that motion, the phonons' mean energy is 54 meV, and so the Huang–Rhys factor is 64. That makes the band 1.01 eV wide at half its height in the cold, and 1.15 eV at 300 K. The two states' parabolas cross 0.25 eV up, which is the classical barrier to capture without light. Any error in HSE06's gap passes into these energies. This capture is at the level (0/−1), 5.31 eV above the valence-band top and 1.15 eV below the conduction-band bottom. That isn't among the levels above, since the state at a charge of 0 misses being stable by 0.33 eV where it comes nearest. In that state, with one unpaired electron and 72% of the atoms' spin on one Zr, it has 4 O at 1.53 Å, where Si had 4 O at 1.62 Å.", "That near the conduction-band bottom, and at so high a charge, (−1/−3) may not lie in the gap at all, given the error of the correction for the cell's size.", "HSE06 often makes so wide a gap too narrow, by a few tenths of an eV or, in the widest, by over 2 eV, so levels may lie further from one edge or both than is given, and one just inside the true gap may be missed."], "on DD-RSH-CAM": ["Our DFT code then relaxed the perfect cell and six of the defect's structures in DD-RSH-CAM, on the same lattice. The perfect cell's atoms moved by up to 0.01 Å, which gained 0.12 eV, and the defect's structures were given the same moves beforehand. The valence-band top and the gap of 8.00 eV are DD-RSH-CAM's by our DFT code for the crystal's own cell, whose atoms were relaxed likewise, but on a k-mesh and with its symmetry kept. That narrowed the gap by 0.01 eV. DD-RSH-CAM's share of exact exchange falls from 100% at short range to 26% at long range, which is the inverse of the crystal's electronic permittivity, and is half way between at 0.3 Å. Where a band edge is made of d levels whose shell isn't full, DD-RSH-CAM's gap can be far too wide: by 1 to 3 eV in the monoxides from MnO to NiO (Liu et al., 2020, J. Phys.: Condens. Matter 32, 015502). In our tests it is 0.7 eV too wide in TiO₂, whose shell is empty, and in LiCoO₂, whose cobalt has no moment, it is 6.5 eV where HSE06 gives 4.2.", "The study in r²SCAN has these doubts. At a charge of −3, but for the move of the conduction-band bottom to HSE06's, electrons are bound hardly more deeply than in the perfect crystal, if at all, and may lie on the host. So that charge isn't counted. By this method an electron also traps itself in the perfect crystal, by 0.57 eV, so no more than the rest of its depth binds it to the defect. Whether a charge more negative than −1 is stable isn't known, since that turns on an energy that this method can't give. The hybrid started only from what was supplied, and from that study's structures, so a level beside a charge of −3 isn't settled here either.", "At each structure's end our DFT code searched for a lower electronic state, with the net spin free. The atoms were held in that search, so it can miss a state that is lower only once they have moved. For the states that count it found none more than 0.03 eV lower.", "Last, this hybrid relaxed the defect straight from each supplied structure. At −3 that gave the state that counts, whose gain on relaxing is from there.", "With r²SCAN, VASP also relaxed the states that are stable or nearly so in a larger supercell, of 252 atoms whose images lie 14.5 Å apart, and corrected them likewise. That changed their energies by −0.01 eV at +1, +0.01 eV at 0, +0.04 eV at −1 and +0.09 eV at −3. DD-RSH-CAM wasn't run in that cell, and its energies at those charges are given the same changes. Any other charge takes the change of the nearest one that was repeated without a trapped carrier. Where its own electron is spread and not trapped, that state takes the change of the one without it.", "As the Fermi level rises through the gap, the defect's charge seems to go from +1 to −1, then −2, then −3. (+1/−1) lies 6.76 eV above the valence-band top and 1.24 eV below the conduction-band bottom. It takes more than one electron at once (negative U), and there the charge 0 lies 0.10 eV higher. (−1/−2) lies 7.25 eV above the valence-band top and 0.75 eV below the conduction-band bottom. (−2/−3) isn't settled, and came out 7.49 eV above the valence-band top and 0.50 eV below the conduction-band bottom.", "Counting from the valence-band top, the study from r²SCAN's energies, in HSE06's gap of 6.4 eV, has (+1/0) at 5.47 eV; (0/−1) unsettled at 5.80 eV; (−1/−3) unsettled at 6.23 eV. That puts (+1/0) 0.98 eV below HSE06's conduction-band bottom. That study's energy at a charge of 0 isn't plain r²SCAN's, whose self-interaction tends to spread a carrier. The trapped electron's energy is taken from its orbital, as calculated in the same structure without that carrier. Not all of that study's levels are settled.", "At a charge of +1, it has 4 O at 1.52 Å, where Si had 4 O at 1.62 Å. At a charge of −1, it has 3 O at 1.56 Å, where Si had 4 O at 1.62 Å (of which 1 O is now 2.92 Å away), and lies 1.1 Å off the site. At a charge of −2, with one unpaired electron and 78% of the atoms' spin on one Zr, it has 3 O at 1.56 Å, where Si had 4 O at 1.62 Å (of which 1 O is now 2.94 Å away), and lies 1.1 Å off the site. At a charge of −3, it has 2 O at 1.59 Å, where Si had 4 O at 1.62 Å (of which 2 O are now 2.94 to 3.37 Å away), and lies 1.9 Å off the site.", "The defect's own relaxation in DD-RSH-CAM gained 0.02 eV at +1, 0.43 eV at 0, 0.05 eV at −1, 0.43 eV at −2 and 0.57 eV at −3. With self-interaction taken out, the study in r²SCAN traps an electron 0.98 eV from the conduction-band bottom, at a charge of 0. Methods can differ by half an eV or more on such a carrier, even on one structure.", "The following capture's numbers are only for information, and aren't settled, since one of its two states isn't counted as stable. At a charge of −1 the defect can capture a hole from the valence-band top, which frees 6.66 eV. The atoms then move, by 7.7 amu^½ Å in mass-weighted distance, and give 3.92 eV to phonons, so the emission peaks at 2.73 eV. Of that relaxation, 0.33 eV is the correction for the cell's size, mostly for the ions' polarisation beyond it. The motion and its forces are only those within the cell. By the forces that set off that motion, the phonons' mean energy is 56 meV, and so the Huang–Rhys factor is 70. That makes the band 1.10 eV wide at half its height in the cold, and 1.24 eV at 300 K. The two states' parabolas cross 0.48 eV up, which is the classical barrier to capture without light. Any error in DD-RSH-CAM's gap passes into these energies. This capture is at the level (0/−1), 6.66 eV above the valence-band top and 1.34 eV below the conduction-band bottom. That isn't among the levels above, since the state at a charge of 0 misses being stable by 0.10 eV where it comes nearest. In that state, with one unpaired electron and 77% of the atoms' spin on one Zr, it has 4 O at 1.52 Å, where Si had 4 O at 1.62 Å."]}, "run_times": ["HSE06 single point, with a search for lower states, in our DFT code, 2 runs (96 atoms): 385 to 789 s each on 8 vCPUs (AMD EPYC, Intel Xeon).", "HSE06 relaxation, with a search for lower states, in our DFT code, 7 runs (96 atoms): 219 to 3,352 s each on 8 vCPUs (AMD EPYC, Intel Xeon).", "HSE06 band edges of the host in our DFT code (12 atoms): 14 s on 16 vCPUs (AMD EPYC).", "HSE06 relaxation of the host's own cell in our DFT code (12 atoms): 37 s on 8 vCPUs (Intel Xeon).", "HSE06 band edges of the host in our DFT code (12 atoms): 145 s on 8 vCPUs (Intel Xeon).", "DD-RSH-CAM single point, with a search for lower states, in our DFT code, 2 runs (96 atoms): 680 to 1,112 s each on 8 vCPUs (AMD EPYC).", "DD-RSH-CAM relaxation, with a search for lower states, in our DFT code, 7 runs (96 atoms): 500 to 7,193 s each on 8 vCPUs (AMD EPYC, Intel Xeon).", "DD-RSH-CAM band edges of the host in our DFT code (12 atoms): 18 s on 16 vCPUs (AMD EPYC).", "DD-RSH-CAM relaxation of the host's own cell in our DFT code (12 atoms): 68 s on 8 vCPUs (AMD EPYC).", "DD-RSH-CAM band edges of the host in our DFT code (12 atoms): 216 s on 8 vCPUs (Intel Xeon).", "HSE06 single point of a reference in our DFT code, 2 runs (2 to 4 atoms): 11 to 20 s each on 8 vCPUs (AMD EPYC).", "r²SCAN single point, with a search for lower states, in our DFT code, 5 runs (96 atoms): 43 to 214 s each on 8 vCPUs (AMD EPYC, Intel Xeon).", "r²SCAN single point of a reference in our DFT code, 2 runs (2 to 4 atoms): 3 s each on 8 vCPUs (AMD EPYC)."]}